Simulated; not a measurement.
{"formula": "Ca2ScPuO6", "space_group": "P2_1/c", "property": "orbital make-up of the electronic states", "method": {"name": "r²SCAN+U (U = 1 eV on Pu), with Löwdin's projections of the states", "program": "dft", "known_error": "We haven't tested it with a U on an f shell, and without a U another choice of orbitals often changes a share by 10 to 60% of itself, and typically moves a centre by 0.1 eV, or by 0.3 for an early metal's d and 0.7 for a metal's p."}, "notes": ["The DFT code projects the states on free atoms' orbitals, made orthogonal by Löwdin's method, and our own script averages over energy, so counts and shares are approximate.", "A shell's centre is the mean energy of the middle 80% of its filled states, over all its element's atoms, and its marks are the means around their 10% and 90% points. Its count includes its share of the bonds, so a formally empty shell has one too.", "What a shell has below the lowest energy that is counted, as in the 2s bands of N, O and F, is left out, so its count can be short.", "Energies are from the valence-band top, and states are counted down to −12 eV. A shell may have gaps between its marks, so its centre is a mean and needn't be a level. Weight in a distant band can pull a mark far out, and the centre too.", "The U lowers the filled states of the shell that it acts on and raises the empty ones, so these figures depend on its size.", "In reality the 5f states of Pu are much changed by spin–orbit coupling and by correlation, which are left out, so their figures are only a rough guide.", "The shares of the highest filled and the lowest empty state are means over any states that are degenerate with them. Those within 0.3 eV can differ, since a flatter band nearby can outweigh that state.", "The rest of the states lies in shells that aren't named, such as most elements' outer s, or in no orbital, as between the atoms. Most metals' empty p shells aren't projected on, so their neighbours' counts and shares take in part of that weight.", "The empty d shell of Ca is projected on for the shares, and not for the counts.", "The d shells of Ca, Sc and Pu are wide enough to take in part of the neighbours' states, so their weight in the filled states can be too high.", "The remaining notes are on the crystal's structure and ground state.", "r²SCAN+U can choose the wrong magnetic order, or give one to a crystal that really has none."], "caution": "The crystal's structure or ground state is in some doubt; see the notes after the results.", "values": {"filled_shells": {"Sc 3d": {"electrons_per_atom": 1.2, "centre_eV": -2.77, "lower_mark_eV": -3.8, "upper_mark_eV": -1.4}, "Pu 6d": {"electrons_per_atom": 1.6, "centre_eV": -3.31, "lower_mark_eV": -3.9, "upper_mark_eV": -2.2}, "Pu 5f": {"electrons_per_atom": 4.6, "centre_eV": -1.63, "lower_mark_eV": -3.0, "upper_mark_eV": -0.2}, "O 2p": {"electrons_per_atom": 4.9, "centre_eV": -2.22, "lower_mark_eV": -3.6, "upper_mark_eV": -0.9}}, "shares_within_0.3_eV_of_the_valence_band_top_percent": {"O 2p": 48, "Pu 5f": 46, "Ca 3d": 2, "Sc 3d": 1, "the rest": 3}, "shares_within_0.3_eV_of_the_conduction_band_bottom_percent": {"Pu 5f": 96, "O 2p": 2, "Sc 3d": 1, "Ca 3d": 1, "the rest": 1}, "shares_of_the_highest_filled_state_percent": {"O 2p": 55, "Pu 5f": 40, "Ca 3d": 2, "Sc 3d": 1, "the rest": 2}, "shares_of_the_lowest_empty_state_percent": {"Pu 5f": 97, "Ca 3d": 1, "O 2p": 1, "the rest": 1}, "other_spins_edge_below_the_valence_band_top_eV": 0.71, "other_spins_edge_above_the_conduction_band_bottom_eV": 0.38, "top_and_bottom_have_opposite_spins": false}, "structure": {"cell": {"a": 5.611, "b": 5.811, "c": 9.806, "beta": 124.5}, "sites": [["Ca", "4e", 0.2335, 0.054, 0.7491], ["Sc", "2a", 0, 0, 0], ["Pu", "2d", 0.5, 0, 0.5], ["O", "4e", 0.1353, 0.2, 0.44], ["O", "4e", 0.24, 0.6987, 0.4385], ["O", "4e", 0.3622, 0.0476, 0.2482]], "relaxed_in": "r²SCAN+U (U = 1 eV on Pu)", "starting_structure": "a calculated one from the Alexandria database"}, "ground_state": {"method": "r²SCAN+U", "program": "dft", "energy_above_hull_meV_per_atom": 21, "magnetic_order": "ferromagnetic", "kind_of_order_is_decided_in_this_method": false}, "notes_on_the_results": {"notes": ["The remaining notes are on the crystal's structure and ground state.", "The ground state's moments on plutonium are the spins alone, without the orbital moments that spin–orbit coupling brings. The real moments on plutonium, and their order, may be quite different, or they may vanish.", "The magnetic order is undecided, since the lowest states are too close to rank with confidence.", "The gap depends on the order: in r²SCAN+U and on the same k-points, another state, with opposed spins and no net moment, has a gap that is 0.14 eV wider.", "The electrons with a U may settle in several states, and this is the lowest that a search found in this cell."]}, "run_times": {"this_property": ["r²SCAN+U single point with density of states, 2 runs (20 atoms, 75 k-points, 700-point k-mesh for the density of states, spin-polarised): 2.5 to 2.8 min each on 16 vCPUs (Intel Xeon).", "Of these, the runs added for the analysis of the shells (methods run: r²SCAN+U) used 39 vCPU-minutes.", "Of these, the runs added for the analysis of the band edges (methods run: r²SCAN+U) used 45 vCPU-minutes.", "A calculation may also rest on runs that weren't added for it."]}}